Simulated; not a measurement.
{"formula": "CaGe2O5", "space_group": "Pbam", "property": "surface energy and band edges", "of": {"face": "(2 0 1)", "termination": "O, with O at 0.43 Å and CaGe2O2 at 0.72 Å beneath it as cut"}, "method": {"name": "r²SCAN on a slab, with HSE06 for the band edges that are marked so", "program": "dft", "known_error": "In our tests on ten faces, ionisation energies were on average 0.4 eV off in HSE06 and 0.8 in r²SCAN, and up to 1.1 and 1.7 too low (MgO), and seven faces' affinities 0.3 and 0.4 eV off on average, and up to 0.9 and 1.2; the surface energy is untested."}, "notes": ["The band edges are the crystal's own, and leave out the face's states in the gap.", "The cut breaks 10.7 Ca–O (2.38 to 2.53 Å) and 7.1 Ge–O (1.82 to 1.88 Å) bonds per nm², for the two new faces together.", "The slab is bare and stoichiometric. A learned potential (PET-OMat) chose its cut and starting positions, from which r²SCAN relaxed it, with its middle held. A reconstruction may have been missed.", "The remaining notes are on the crystal's structure and ground state.", "The measured crystal that matches it was made under high pressure, and may be only metastable at normal pressure.", "The gap in r²SCAN is typically 20 to 30% too narrow, by our tests."], "structure": {"cell": {"a": 7.314, "b": 8.294, "c": 5.722}, "sites": [["Ca", "4g", 0.1352, 0.3337, 0], ["Ge", "4e", 0, 0, 0.2466], ["Ge", "4h", 0.1086, 0.6458, 0.5], ["O", "4f", 0, 0.5, 0.2918], ["O", "4g", 0.1573, 0.0552, 0], ["O", "4h", 0.1567, 0.0719, 0.5], ["O", "8i", 0.1057, 0.7926, 0.2602]], "relaxed_in": "r²SCAN", "starting_structure": "a measured one from the Crystallography Open Database", "slab": {"atoms": 192, "thickness_A": 18.5, "surface_cell": {"a": 8.29, "b": 13.58, "gamma": 90.0}}}, "values": {"surface_energy_J_per_m2": 1.2, "ionisation_energy_eV": 7.04, "electron_affinity_eV": 3.27, "ionisation_energy_hse06_eV": 7.8, "electron_affinity_hse06_eV": 2.92, "gap_at_face_eV": 3.23, "filled_surface_states_above_valence_top_eV": 0.55, "tensile_surface_stress_averaged_over_directions_N_per_m": 0.2, "outer_atoms_move_out_from_slab_middle_A": {"O": 0.0}}, "ground_state": {"method": "r²SCAN", "program": "dft", "energy_above_hull_meV_per_atom": 0, "magnetic_order": "none"}, "notes_on_the_results": {"notes": ["Another cut of this face gives 1.09 J/m²."]}, "run_times": {"this_property": ["The learned potential PET-OMat, first guess at the structure, which DFT may not use (32 atoms): 13 s on 4 vCPUs (AMD EPYC).", "The learned potential PET-OMat, screening and relaxations of candidate slabs, 3 runs (at most 128 atoms): from 3.3 min (1 face) to 11 min (13 faces) on 16 vCPUs, summing to 18 min.", "r²SCAN relaxation in a fixed cell, 9 runs (cell with vacuum): from 26 s (64 atoms, 6 k-points, 6 steps) to 2.8 min (192 atoms, 4 k-points, 6 steps) on 16 vCPUs (AMD EPYC), summing to 12 min.", "r²SCAN single point, 12 runs (cell with vacuum): from 16 s (64 atoms, 6 k-points) to 2.2 min (192 atoms, 6 k-points) on 16 vCPUs (AMD EPYC), summing to 10 min.", "r²SCAN single point, 4 runs: from 17 s (32 atoms, 48 k-points) to 52 s (64 atoms, 6 k-points, cell with vacuum) on 4 vCPUs (AMD EPYC), summing to 1.8 min.", "r²SCAN single point with band energies, 4 runs (cell with vacuum): from 1.9 min (96 atoms, 12 k-points, bands at 29 k-points) to 5.6 min (192 atoms, 6 k-points, bands at 14 k-points) on 16 vCPUs (AMD EPYC), summing to 15 min.", "r²SCAN single point with band energies, 2 runs (32 atoms, bands at 1 k-point): 13 s (16 k-points) and 14 s (24 k-points) on 4 vCPUs (AMD EPYC).", "HSE06 single point with band energies (32 atoms, 16 k-points, bands at 1 k-point): 21 s on 16 vCPUs (AMD EPYC).", "HSE06 single point, 2 runs (128 atoms, 2 k-points, cell with vacuum): 40 to 58 min each on 32 vCPUs (Intel Xeon).", "HSE06 single point, 2 runs (64 atoms, 6 k-points, cell with vacuum): 11 to 12 min each on 16 vCPUs (AMD EPYC).", "Together these used 73 vCPU-hours.", "These runs were for 5 cuts of its faces together."]}}